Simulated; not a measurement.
{"formula": "BaZnTeO5", "space_group": "C2/c", "property": "refractive index and optical absorption", "method": {"name": "r²SCAN by independent particles, moved to HSE06's gap, without excitons, local fields, phonons or spin–orbit coupling", "program": "dft", "known_error": "In our tests on 54 crystals with direct gaps over 1.2 eV, it missed the refractive index measured below the gap by 3% on average, while Abbe numbers were about a quarter too high, and absorption near the edge was often only half the measured."}, "notes": ["If p, d or f levels of Te form a band edge, spin–orbit coupling mixes them, which can brighten a weak or forbidden transition, though not one that parity forbids.", "The onsets share the error of HSE06's gap. In our tests on 31 oxides and halides of Zn, Cd, Ga, In, Ge, Sn or Sb, HSE06's gap was nearly always narrower than the measured one, by 0.55 eV on average.", "The remaining notes are on the crystal's structure and ground state.", "The gap of an oxide of Zn, Cd, In or tetravalent Sn in r²SCAN is often half the real one."], "structure": {"cell": {"a": 6.968, "b": 9.608, "c": 7.46, "beta": 112.56}, "sites": [["Ba", "4e", 0, 0.337, 0.25], ["Zn", "4e", 0, 0.6939, 0.25], ["Te", "4a", 0, 0, 0], ["O", "4e", 0, 0.0599, 0.25], ["O", "8f", 0.0904, 0.1853, 0.587], ["O", "8f", 0.2153, 0.4384, 0.9203]], "relaxed_in": "r²SCAN", "starting_structure": "a calculated one from the Alexandria database"}, "values": {"refractive_index_at_long_wavelengths": 1.88, "electronic_permittivity": 3.55, "refractive_index_at_589_nm": 1.93, "refractive_index_at_589_nm_by_polarisation": {"at 22° from c": 1.89, "along b": 1.94, "at 44° from a": 1.95}, "birefringence_at_long_wavelengths": 0.056, "birefringence_at_589_nm": 0.06, "abbe_number": 29, "onset_of_direct_absorption_at_1_per_μm_eV": 3.78, "onset_above_band_gap_eV": 0.46, "onset_of_direct_absorption_at_10_per_μm_eV": 4.58, "direct_absorption_at_589_nm_per_μm": 0, "efficiency_of_an_ideal_solar_cell_0.5_μm_thick_by_direct_absorption_percent": 0.4}, "ground_state": {"method": "r²SCAN", "program": "dft", "energy_above_hull_meV_per_atom": 26, "magnetic_order": "none"}, "notes_on_the_results": {"notes": ["Every transition is moved up by 1.12 eV, which makes the least direct gap 3.32 eV, as in HSE06. That is also its band gap.", "The transition across r²SCAN's least direct gap, at Γ, is forbidden or nearly so: its Kane energy 2|p|²/m is under 0.01 eV. The first transition at that point whose mean Kane energy is 1 eV or more lies 0.48 eV higher.", "Direct absorption that is under 1 per μm, but can still matter in a thick piece, begins at the least direct gap of 3.32 eV.", "The polarisations' onsets lie close together: their spread, from where one reaches 1 per μm to where all do, is 0.05 eV.", "Up to 10 eV, the mean ε₂, smoothed, has a peak of 1.6 at 5.7 eV."]}, "run_times": {"this_property": ["HSE06 single point with band energies (16 atoms, 45 k-points, bands at 6 k-points): 42 s on 16 vCPUs (AMD EPYC).", "r²SCAN single point with independent-particle optics, 2 runs (16 atoms, 84 k-points): 26 s (1 k-point for the optics, 34 empty bands) and 6.6 min (60 empty bands) on 4 vCPUs (AMD EPYC).", "Together these used 39 vCPU-minutes."]}}